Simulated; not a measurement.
{"formula": "TaC", "space_group": "Fm-3m", "property": "dilute substitutional solute", "of": {"solute": "Cr"}, "method": {"name": "r²SCAN supercell, relaxed in a fixed cell and corrected for its strain", "program": "dft", "known_error": "In pure non-magnetic metals, plain r²SCAN missed 22 measured heats of solution by 0.13 eV on average and up to 0.5, 32 changes of volume by 0.6 Å³ and up to 3.8, with transition metals' the worst, and 18 bindings with a vacancy by 0.07 eV and up to 0.2, and all three heats at saturation were 0.3 to 0.7 eV too high; no compound was checked."}, "notes": ["One atom of Cr took the place of one of Ta or C in a supercell of 54 atoms that repeats every 9.5 Å, and the atoms were relaxed in the fixed cell. Each of two unlike sites was calculated.", "No site between the atoms was calculated. Each relaxation kept its starting symmetry, so a lower form with less would have been missed. Zero-point motion and the entropy of vibrations are left out.", "The values leave out spin–orbit coupling."], "structure": {"cell": {"a": 4.462}, "sites": [["Ta", "4a", 0, 0, 0], ["C", "4b", 0.5, 0.5, 0.5]], "relaxed_in": "r²SCAN", "starting_structure": "a measured one from the Crystallography Open Database"}, "values": {"replaces": "Ta", "heat_of_solution_from_its_element_eV": 0.17, "chemical_potential_of_the_replaced_atom_for_that_heat_from_its_element_eV": -1.38, "heat_of_solution_at_saturation_eV": 0.18, "change_of_volume_Å3_per_solute_atom": -2.6, "solute_moment_μB": 2.2}, "ground_state": {"method": "r²SCAN", "program": "dft", "energy_above_hull_meV_per_atom": 0, "magnetic_order": "none"}, "notes_on_the_results": {"notes": ["Its heat of solution on Ta is 0.17 eV, counted from antiferromagnetic bcc Cr (space group Im-3m). That is for the growth of the host that favours the solute most, with a chemical potential, counted from the element at 0 K, of −1.38 eV for Ta, in equilibrium with elemental C. It would be 6.44 eV on C, in the growth that favours each. So those differences aren't site preferences. In a growth in which the host is poorest in Ta, the Cr prefers the site of Ta to that of C by 6.63 eV. In a growth in which the host is poorest in C, the Cr prefers the site of Ta to that of C by 5.91 eV. At saturation the heat on Ta is 0.18 eV, with chemical potentials, counted from the elements at 0 K, of −0.01 eV for Cr and −1.38 eV for Ta, in equilibrium with elemental C and solid Ta₂Cr₂C₃ from Alexandria. That heat depends on how stable solid Ta₂Cr₂C₃ really is, for which only a predicted structure was used. The higher that is, the less dissolves. r²SCAN puts the magnetic metal Cr too low in energy beside many of its compounds, so a heat that is counted from it may be some tenths of an eV too high, above all where the solute loses its moment.", "Relaxing moves the nearest atoms: 6 C by 0.03 Å inwards on average. By the cell's stress and the host's bulk modulus, each atom of Cr would shrink the crystal by 2.6 Å³, or 23% of a mean atom's volume. The Cr has a moment of 2.20 μB. A real solute's may fluctuate or be screened, which this calculation can't show, and its size and heat depend on it. The cell has a net moment of 2.11 μB, along the solute's."]}, "run_times": {"this_property": ["Choice of a supercell: 5 s on 16 vCPUs (Intel Xeon).", "r²SCAN single point, 3 runs (2 atoms, 18×18×18 k-mesh): 5 to 10 s each on 4 vCPUs (Intel Xeon), summing to 22 s.", "r²SCAN single point, 6 runs (54 atoms): from 15 s (3×3×3 k-mesh, spin-polarised) to 38 s (6×6×6 k-mesh, spin-polarised) on 16 vCPUs (AMD EPYC), summing to 2.0 min.", "r²SCAN relaxation in a fixed cell, 7 runs (54 atoms, 3×3×3 k-mesh): from 11 s (4 steps) to 28 s (spin-polarised, 5 steps) on 16 vCPUs (AMD EPYC), summing to 2.2 min.", "Together these used 71 vCPU-minutes.", "Its runs, timed or not, include those on the perfect crystal, but not any shared ones behind its elements' energies and its competing phases."]}}